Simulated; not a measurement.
{"formula": "C12H12HoNaO12", "space_group": "C222_1", "property": "surface energy and band edges", "of": {"face": "(0 2 1)", "termination": "HO (out of CHO2), with O at 0.20 Å, half a plane of O at 0.61 Å, CO (out of CHO2) at 1.09 Å and C2H2 at 1.29 Å beneath it as cut"}, "method": {"name": "r²SCAN+rVV10 on a slab, with HSE06 for the band edges that are marked so", "program": "our DFT code", "known_error": "In our tests on ten faces, ionisation energies were on average 0.4 eV off in HSE06 and 0.8 in r²SCAN, and up to 1.1 and 1.7 too low (MgO), and seven faces' affinities 0.3 and 0.4 eV off on average, and up to 0.9 and 1.2; the surface energy is untested."}, "notes": ["The band edges are the crystal's own, and leave out the face's states in the gap.", "Layers, chains or molecules can stay where the learned potential left them, with forces under the limit, so the outer atoms' moves are unsure.", "The cut isn't flat, but goes round some atoms.", "The cut breaks 3.5 Ho–O (2.32 to 2.36 Å) bonds per nm², besides 7.0 H···O (1.59 to 2.04 Å) hydrogen bonds, for the two new faces together.", "The band edges leave out the 4f levels of Ho, which may really lie in the gap and set the ionisation energy or the affinity.", "The slab is bare and stoichiometric. A learned potential (PET-OMat) chose its cut and starting positions, from which r²SCAN+rVV10 relaxed it, with its middle held. A reconstruction may have been missed.", "The remaining notes are on the crystal's structure and ground state.", "Ho is calculated as trivalent, with its 4f electrons held in the core, so their moment and levels are left out. Its PAW file is pslibrary's, regenerated with an added f projector that was set by agreement with VASP.", "The gap in r²SCAN+rVV10 is usually too narrow, but the 4f levels that are left out, above all Pr's and Tb's, can really lie inside a wide gap, and make the real one narrower still."], "caution": "Some of these results are doubtful; see the notes after them.", "structure": {"cell": {"a": 6.774, "b": 30.247, "c": 7.364}, "sites": [["Na", "4b", 0, 0.1421, 0.25], ["Ho", "4b", 0, 0.6957, 0.25], ["H", "8c", 0.1204, 0.1037, 0.5957], ["H", "8c", 0.1101, 0.3499, 0.3855], ["H", "8c", 0.1081, 0.0983, 0.912], ["H", "8c", 0.2232, 0.2919, 0.2287], ["H", "8c", 0.1841, 0.0302, 0.7612], ["H", "8c", 0.1841, 0.0521, 0.2433], ["C", "4b", 0, 0.4155, 0.25], ["C", "4b", 0, 0.4648, 0.25], ["C", "4b", 0, 0.5567, 0.25], ["C", "4b", 0, 0.6056, 0.25], ["C", "8c", 0.0918, 0.2869, 0.3124], ["C", "8c", 0.1093, 0.2434, 0.4128], ["C", "8c", 0.1787, 0.4663, 0.7458], ["C", "8c", 0.1783, 0.488, 0.2561], ["O", "8c", 0.0098, 0.1007, 0.5134], ["O", "8c", 0.0439, 0.242, 0.5714], ["O", "8c", 0.0769, 0.3209, 0.445], ["O", "8c", 0.1595, 0.3952, 0.2847], ["O", "8c", 0.1617, 0.3732, 0.7556], ["O", "8c", 0.1848, 0.2108, 0.331]], "relaxed_in": "r²SCAN+rVV10", "starting_structure": "a measured one from the Crystallography Open Database", "slab": {"atoms": 228, "thickness_A": 19.9, "surface_cell": {"a": 6.77, "b": 17.16, "gamma": 101.4}}}, "values": {"surface_energy_J_per_m2": 0.53, "ionisation_energy_eV": 7.1, "electron_affinity_eV": 4.06, "ionisation_energy_hse06_eV": 7.51, "electron_affinity_hse06_eV": 3.74, "gap_at_face_eV": 1.49, "filled_surface_states_above_valence_top_eV": 1.55, "tensile_surface_stress_averaged_over_directions_N_per_m": 0.0, "outer_atoms_move_out_from_slab_middle_A": {"H": 0.54, "O": 0.09}}, "ground_state": {"method": "r²SCAN+rVV10", "program": "our DFT code", "energy_above_hull_meV_per_atom": 132, "magnetic_order_without_4f_moments": "none"}, "notes_on_the_results": {"notes": ["Relaxing moves H atoms by up to 2.4 Å, so the values are of a face that has rearranged, and may no longer end as it was cut.", "The surface energy isn't converged with thickness: a thinner slab gives 0.6 J/m².", "The surface stress isn't converged with thickness: a thinner slab gives 0.4 N/m."]}, "run_times": {"this_property": ["The learned potential PET-OMat, first guess at the structure, which DFT may not use (76 atoms): 27 s on 4 vCPUs (AMD EPYC).", "The learned potential PET-OMat, screening and relaxations of candidate slabs, 6 runs: from 8 s (at most 128 atoms) to 13 min (at most 200 atoms, 5 faces) on 16 vCPUs, summing to 34 min.", "Our DFT code, r²SCAN+rVV10 relaxation in a fixed cell, 8 runs (cell with vacuum): from 1.7 min (152 atoms, 6 k-points, 15 steps) to 13 min (228 atoms, 9 k-points, 10 steps) on 16 vCPUs, summing to 41 min.", "Our DFT code, r²SCAN+rVV10 single point, 15 runs: from 14 s (76 atoms, 36 k-points) to 2.3 min (228 atoms, 9 k-points, cell with vacuum) on 16 vCPUs, summing to 15 min.", "Our DFT code, r²SCAN+rVV10 single point with band energies, 6 runs: from 6 s (76 atoms, 9 k-points, bands at 1 k-point) to 2.3 min (228 atoms, 9 k-points, bands at 15 k-points, cell with vacuum) on 16 vCPUs (AMD EPYC), summing to 8.9 min.", "Our DFT code, HSE06 single point with band energies (76 atoms, 9 k-points, bands at 1 k-point): 6.2 min on 16 vCPUs (AMD EPYC).", "Our DFT code, HSE06 single point (152 atoms, 2 k-points, cell with vacuum): 13 min on 32 vCPUs (AMD EPYC).", "Our DFT code, HSE06 single point, 3 runs (152 atoms, 2 k-points, cell with vacuum): 24 to 38 min each on 16 vCPUs (AMD EPYC), summing to 87 min.", "Together these used 58 vCPU-hours.", "These runs were for 4 cuts of its faces together."]}}